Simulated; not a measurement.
{"formula": "Sr3As4", "space_group": "Fdd2", "property": "barrier to an atom's migration", "of": {"atom": "Sr", "mechanism": "vacancy", "path": "the easiest"}, "method": {"name": "HSE06 in a supercell, on paths from nudged elastic bands in the learned potential PET-MAD", "program": "The DFT code, with UPET 0.3.1 and ASE 3.30 for the paths", "known_error": "In our tests on 21 barriers of charged defects in insulators, nearly all of them vacancies, HSE06 missed the measured one by 0.16 eV on average and was too low in 17, where r²SCAN missed by 0.13 eV; none of those defects was neutral."}, "notes": ["The barrier is the least energy, above the lowest form of one isolated vacancy, at which the hops that were found join into an endless path. The energy to make the vacancy, its binding to other defects, and zero-point motion are left out.", "The potential's own figures and the size corrections come from structures that the learned potential PET-MAD relaxed and DFT didn't. The potential was trained on r²SCAN.", "Each energy has its own size correction, for the strain between the defect and its periodic copies, which the potential finds in a cell of 224 atoms.", "HSE06 samples the supercell's whole zone with a mesh of 4 k-points.", "For such a defect a potential can be much farther from DFT than for a simple ion in a salt.", "An element's sites are numbered in the order in which the structure lists them.", "The search follows a limited number of forms and hops, and can miss a lower path.", "Fixed settings of the search for hops, unless a run says otherwise: BFGS relaxes the defect's forms to 0.015 eV/Å or for 150 steps, whichever comes first. Each hop is first relaxed halfway along, in up to 5 of the roomiest ways past the atoms in between. Only hops that may bear on a barrier, and a few more, get a band, by one of those ways. Another way gets one only if its middle lies below that band's top, so a lower way can be missed. A band starts with 5 to 9 images between its ends, and has springs of 1 eV/Å² and the improved tangent. FIRE moves it to 0.3 eV/Å or for 25 steps, and then, with its top image climbing and looser limits for the others, to 0.04 eV/Å or for 80 steps. A band that passes a resting place is split there. A top image that hasn't settled is then moved on its own, by BFGS. A hop is given up if its ends relax to other places, if over 0.12 eV/Å is left on its top image, or if an atom jumps over 2.2 Å between images. In a larger cell BFGS relaxes each form and saddle to 0.01 eV/Å or for 110 steps, with a saddle kept from moving along its unstable mode, or along its band if none is found. It counts as lost there if its fastest atom's distance to one of its 4 nearest neighbours changes by over 0.3 Å. Any band still running 120 minutes into the search is stopped, and so is any relaxation at 180 minutes.", "Fixed settings of the denser bands in PET-MAD: up to 12 hops that still have no saddle, and may decide the easiest path or the barrier that was asked for, get such bands from two starts, and keep the lower. Those have 7 to 35 images between their ends, whatever number the run has set, and springs of 5 eV/Å². FIRE moves them whole for up to 250 steps, and only then do their top images climb, by BFGS. They are given up 220 minutes into the search, and in this potential the search's other two limits on time are 180 minutes longer than usual.", "Fixed settings of DFT's correction of a hop: it takes up to 10 quasi-Newton steps, which start from the potential's force constants and move no atom over 0.2 Å. They end once the next is predicted to change the energy by under 0.02 eV, or 0.06 after the last that is allowed, and that change is added. A saddle whose first forces reach 0.15 eV/Å (rms) is also tested by a step off it, if any step is left. HSE06 takes its own such steps after the semilocal functional's, from that one's geometry and force constants wherever it has settled the cell."], "caution": "The crystal's structure or ground state is in some doubt; see the notes after the results.", "structure": {"cell": {"a": 14.845, "b": 17.854, "c": 5.975}, "sites": [["Sr", "8a", 0, 0, 0], ["Sr", "16b", 0.002, 0.1672, 0.4745], ["As", "16b", 0.0859, 0.3299, 0.4811], ["As", "16b", 0.0859, 0.4978, 0.001]], "relaxed_in": "r²SCAN+rVV10", "starting_structure": "a measured one from the Crystallography Open Database"}, "values": {"barrier_eV": 0.92, "path_crosses_the_crystal": "along c", "hops_calculated_in_DFT": [{"between": "Sr2 and Sr2", "length_Å": 4.2, "saddle_above_the_lowest_form_eV": 0.92}, {"between": "Sr1 and Sr2", "length_Å": 4.19, "saddle_above_the_lowest_form_eV": 1.0}, {"between": "Sr1 and Sr2", "length_Å": 4.33, "saddle_above_the_lowest_form_eV": 1.14}], "neighbours_of_the_moving_atom": {"at_the_limiting_saddle": "4 As at 3.02 to 3.17 Å, 1 more As at 3.60 Å and 2 Sr at 3.74 to 4.12 Å", "nearest_other_atom_there": "As at 3.91 Å", "nearest_As_there_had_they_not_moved": "2.28 to 2.99 Å", "nearest_As_when_it_is_on_its_lattice_site": "8 at 3.16 to 3.30 Å"}, "size_correction_in_the_barrier_eV": 0.02, "by_the_learned_potential_alone": {"barrier_eV": 1.07, "energies_along_the_limiting_hop_without_size_correction_eV": [0.16, 0.36, 0.7, 0.92, 1.02, 1.05, 0.86, 0.39, 0.15], "limiting_hop_bows_by_Å": 0.7}}, "ground_state": {"method": "r²SCAN+rVV10", "program": "dft", "energy_above_hull_meV_per_atom": 0, "magnetic_order": "none"}, "notes_on_the_results": {"notes": ["The supercell has 56 atoms and repeats every 12.0 Å, with the crystal's lattice held. The supercell is neutral, but its vacancy may pass charge to the crystal's bands, and a real one may be charged. The lattice is r²SCAN+rVV10's, and HSE06's own could give another barrier. Nothing is added to HSE06 for the dispersion forces that the ground state's method has.", "As the potential relaxes it, without DFT, the vacancy is lowest at Sr1. It is 0.17 eV higher at Sr2.", "For comparison, r²SCAN+rVV10 by the DFT code puts the limiting saddle 1.06 eV above the same form of the vacancy, with the same correction for the cell's size, where HSE06 has 0.92.", "With the vacancy at rest the supercell has an empty level that doesn't lie clearly above the crystal's valence band, so the vacancy itself may be charged. A band's carriers are described poorly by so few k-points, which can shift the barrier.", "The supercell's net moment is 0.7 μB with the vacancy at rest, and 2.0 at the saddle. Each was started from one pattern of spins, and other states of the spins or orbitals, which weren't searched, could shift the barrier.", "On the vacancy as r²SCAN+rVV10 had relaxed it, HSE06 found forces of 0.08 eV/Å (rms), and took 1 step, which moved atoms by up to 0.03 Å. On the saddle as r²SCAN+rVV10 had relaxed it, HSE06 found forces of 0.10 eV/Å (rms), and took 2 steps, which moved atoms by up to 0.25 Å.", "Of 15 candidate hops, the potential has a finished band for 6. With no correction for the cell's size, it has the limiting hop's top at 1.05 eV. The lowest hops that this calculation left to the potential are one from Sr1 to Sr2, of 4.12 Å, with its top at 1.51 eV; one from Sr1 to Sr2, of 4.35 Å, at 1.58 eV; one from Sr2 to Sr2, of 4.28 Å, at 1.81 eV. Those with no finished band include one from Sr1 to Sr1, of 5.99 Å along ⟨111⟩, whose roughly relaxed middle lies at 3.30 eV.", "HSE06's barrier was sought only for the easiest path. In the semilocal functional, the easiest path takes 1.06 eV, and joining hops into one network in all three directions takes 1.24 eV, by a calculation that rests partly on structures which only the potential relaxed.", "In the supercell the potential has 1.05 eV for the saddle that limits its own easiest path, and on the same structures, with no atom moved, a second potential, PET-OMat, has 1.09 eV.", "The remaining notes are on the crystal's structure and ground state.", "At its size, the gap in r²SCAN+rVV10 is typically 20 to 40% too narrow, by our tests, and can be under half the real one."]}, "run_times": {"this_property": ["HSE06 single point (14 atoms, 24 k-points): 29 s on 16 vCPUs (AMD EPYC).", "HSE06 single point, 10 runs (55 atoms, 4 k-points, spin-polarised): 2.1 to 3.6 min each on 32 vCPUs (AMD EPYC), summing to 27 min.", "r²SCAN+rVV10 single point (14 atoms, 24 k-points): 15 s on 4 vCPUs (AMD EPYC).", "r²SCAN+rVV10 single point, 8 runs (55 atoms, 4 k-points, spin-polarised): 22 to 45 s each on 16 vCPUs (AMD EPYC), summing to 4.5 min.", "The learned potential PET-MAD, relaxations and nudged elastic bands for a vacancy's hops, then single points of the smaller cell in PET-OMat (55 atoms, at least 6 paths, minima and saddles relaxed again with 223 atoms): 3.1 min on 16 vCPUs (AMD EPYC).", "The learned potential PET-MAD, finite-difference Hessian to precondition DFT's steps, 4 runs (55 atoms): 30 to 39 s each on 4 vCPUs (Intel Xeon), summing to 2.3 min.", "Together these used 17 vCPU-hours."]}}